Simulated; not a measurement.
{"formula": "La6Sb3TeSe2", "space_group": "C2/m", "property": "plasma frequency and Fermi velocity", "method": {"name": "r²SCAN+rVV10", "program": "The DFT code and BoltzTraP2 26.3.1", "known_error": "In our tests on 28 metals, its plasma frequencies missed the measured ones by 13% in the median and were mostly too high, most of all in the magnets Fe and FeSn, at 1.7 and 2.6 times the measured."}, "notes": ["BoltzTraP2 interpolated the bands from 4057 irreducible k-points. The sums over the Fermi surface are at 300 K, without spin–orbit coupling. The plasma frequency is Drude's, unscreened. All electrons are taken to have one mean free path λ, which isn't calculated. Correlations that make electrons heavier are left out."], "structure": {"cell": {"a": 19.587, "b": 4.526, "c": 8.985, "beta": 102.69}, "sites": [["La", "4i", 0.169, 0, 0.0784], ["La", "4i", 0.1698, 0, 0.5918], ["La", "4i", 0.496, 0, 0.2429], ["Sb", "2a", 0, 0, 0], ["Sb", "4i", 0.3357, 0, 0.6675], ["Te", "2c", 0, 0, 0.5], ["Se", "4i", 0.332, 0, 0.1654]], "relaxed_in": "r²SCAN+rVV10", "starting_structure": "a calculated one from the Alexandria database"}, "values": {"plasma_frequency_eV": 3.38, "rms_fermi_velocity_1e5_m_per_s": 5.85, "resistivity_times_mean_free_path_1e-16_ohm_m2": 26.3, "lowest_plasma_frequency_eV": 3.16, "highest_plasma_frequency_eV": 3.71, "resistivity_times_mean_free_path_along_best_axis_1e-16_ohm_m2": 22.6, "resistivity_times_mean_free_path_along_worst_axis_1e-16_ohm_m2": 29.3}, "ground_state": {"method": "r²SCAN+rVV10", "program": "dft", "energy_above_hull_meV_per_atom": 17, "magnetic_order": "none"}, "notes_on_the_results": {"notes": ["The plasma frequency is 3.71 eV at 16° from a, 3.24 at 16° from the normal to the ab plane and 3.16 along b, with a root mean square of 3.38. On their own k-mesh, these sums have 0.41 states per eV and atom at the Fermi level.", "The resistivity times λ is 22.6 × 10⁻¹⁶ Ω m² at 20° from a, 27.9 at 20° from the normal to the ab plane and 29.3 along b, with a harmonic mean of 26.3."]}, "run_times": {"this_property": ["r²SCAN+rVV10 single point with band energies, 11 runs (12 atoms, 135 k-points): from 20 s (bands at 58 k-points) to 1.8 min (bands at 1,352 k-points) on 16 vCPUs (AMD EPYC), summing to 11 min.", "BoltzTraP2, band interpolation and Boltzmann transport, 4 runs (12 atoms, 5 bands): from 4 s (58 irreducible k-points) to 11 s (1,171 irreducible k-points) on 4 vCPUs (AMD EPYC), summing to 24 s.", "BoltzTraP2, band interpolation and Boltzmann transport (12 atoms, 5 bands, 4,057 irreducible k-points): 40 s on 32 vCPUs (AMD EPYC).", "Together these used 3.2 vCPU-hours."]}}